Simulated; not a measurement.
{"formula": "TiVC2", "space_group": "R-3m", "property": "orbital make-up of the electronic states", "method": {"name": "r²SCAN, with Löwdin's projections of the states", "program": "our DFT code", "known_error": "In our tests on 61 crystals, our DFT code and VASP agreed within 0.05 eV on a centre and 1 point on a share nine times in ten, but another choice of orbitals often changes a share by 10 to 60% of itself, and typically moves a centre by 0.1 eV, or by 0.3 for an early metal's d and 0.7 for a metal's p."}, "notes": ["Our DFT code projects the states on free atoms' orbitals, made orthogonal by Löwdin's method, and our own script averages over energy, so counts and shares are approximate.", "A shell's centre is the mean energy of the middle 80% of its filled states, over all its element's atoms, and its marks are the means around their 10% and 90% points. Its count includes its share of the bonds, so a formally empty shell has one too.", "Energies are from the Fermi level, and states are counted down to −17 eV. A shell may have gaps between its marks, so its centre is a mean and needn't be a level. Weight in a distant band can pull a mark far out, and the centre too.", "Densities of states are of both spins, and are converged to about 5%, except beside narrow peaks and in dips. Those at the Fermi level are averaged over about 0.1 eV, so beside a steep edge they take in its tail.", "The rest of the states lies in shells that aren't named, such as most elements' outer s, or in no orbital, as between the atoms. Most metals' empty p shells aren't projected on, so their neighbours' counts and shares take in part of that weight."], "structure": {"cell": {"a": 2.989, "c": 14.685}, "sites": [["Ti", "3a", 0, 0, 0], ["V", "3b", 0, 0, 0.5], ["C", "6c", 0, 0, 0.2469]], "relaxed_in": "r²SCAN", "starting_structure": "a calculated one from the Materials Project"}, "values": {"filled_shells": {"Ti 3d": {"electrons_per_atom": 2.8, "centre_eV": null, "lower_mark_eV": null, "upper_mark_eV": -1.3}, "V 3d": {"electrons_per_atom": 3.7, "centre_eV": -3.62, "lower_mark_eV": null, "upper_mark_eV": -0.7}, "C 2p": {"electrons_per_atom": 3.3, "centre_eV": -3.98, "lower_mark_eV": -5.8, "upper_mark_eV": -1.8}}, "states_at_the_fermi_level_per_eV_per_atom": 0.4, "mean_states_per_eV_per_atom_in_ranges_from_the_fermi_level": {"−1.5 to 0 eV": 0.22, "−0.3 to 0 eV": 0.38, "0 to 0.3 eV": 0.43, "0 to 1.5 eV": 0.62}, "shares_at_the_fermi_level_percent": {"V 3d": 60, "C 2p": 19, "Ti 3d": 19, "the rest": 3}, "states_at_the_fermi_level_per_eV_per_atom_of_its_element": {"Ti 3d": 0.3, "V 3d": 0.95, "C 2p": 0.15}}, "ground_state": {"method": "r²SCAN", "program": "our DFT code", "energy_above_hull_meV_per_atom": 25, "magnetic_order": "none"}, "notes_on_the_results": {"notes": ["Part of Ti 3d lies far down, among the s bands, which pull its lower mark down to −9.2 eV, and can pull its centre too, which comes out at −3.82 eV, so neither is given as a value.", "Part of V 3d lies far down, among the s bands, which pull its lower mark down to −8.1 eV, so that isn't given as a value.", "Within 1.5 eV of the Fermi level the density of states, per eV and atom and averaged over about 0.1 eV, is highest (1.27) at the upper end of that range. Within 1.5 eV of the Fermi level it is lowest (0.13) at −1.10 eV."]}, "run_times": {"this_property": ["Our DFT code, r²SCAN single point with density of states (4 atoms, 14×14×14 k-mesh, 26×26×26 k-mesh for the density of states): 15 s on 16 vCPUs (Intel Xeon)."]}}